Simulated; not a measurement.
{"formula": "Sn3S2Br2", "space_group": "C2/m", "property": "relaxed structure and formation energy", "method": {"name": "r²SCAN+rVV10", "program": "our DFT code", "known_error": "On layered crystals in our tests, it missed measured formation enthalpies by 0.08 eV per atom and volumes by 1.9% on average. Its competing phases and elements may have used any of our builds. Put on one zero, their energies agreed within 0.13 meV per atom in nine of ten, but about one magnetic run in fifty ended in another state."}, "notes": ["A learned potential took the relaxation's first steps, and DFT finished it. No distortion of lower symmetry was looked for, except any that an order of spins or orbitals brings, so the crystal may be unstable against one.", "The values with spin–orbit coupling rest on a further run, with no atom moved. All the others leave it out. In our tests on six compounds, our DFT code and VASP differed by 0.01 eV per atom on average in the coupling's effect on the formation energy.", "The hull is built from a list of measured and predicted phases of these elements, in the same method. Most of those were relaxed by a learned potential and then loosely by DFT, which in a few left the potential's cell as it was.", "A label such as Sn1 counts that element's sites, in the structure's order.", "Our list of phases has no other structure of this formula, so none was compared."], "caution": "Some of these results are doubtful; see the notes after them.", "structure": {"cell": {"a": 16.134, "b": 4.07, "c": 6.263, "beta": 105.59}, "sites": [["Sn", "2a", 0, 0, 0], ["Sn", "4i", 0.2487, 0, 0.7671], ["S", "4i", 0.1629, 0, 0.3398], ["Br", "4i", 0.4217, 0, 0.227]], "relaxed_in": "r²SCAN+rVV10", "before_relaxation": {"source": "a calculated one from the Alexandria database", "space_group": "C2/m", "cell": {"a": 16.393, "b": 4.156, "c": 6.491, "beta": 107.02}, "sites": [["Sn", "2a", 0, 0, 0], ["Sn", "4i", 0.247, 0, 0.7598], ["S", "4i", 0.1649, 0, 0.3352], ["Br", "4i", 0.4214, 0, 0.2127]]}}, "values": {"formation_energy_eV_per_atom": -0.615, "energy_above_hull_meV_per_atom": 40, "cohesive_energy_eV_per_atom": 3.4, "band_gap_eV": 1.03, "gap_is_direct": false, "least_direct_gap_eV": 1.4, "density_g_per_cm3": 4.86, "volume_Å3_per_atom": 28.29, "magnetic_order": "none", "formation_energy_with_spin_orbit_eV_per_atom": -0.603, "band_gap_with_spin_orbit_eV": 1.0, "least_direct_gap_with_spin_orbit_eV": 1.34, "dimensions_of_bonding": 2, "is_polar": false, "nearest_neighbours_Å": {"Sn–S": 2.66, "Sn–Br": 2.95}, "neighbours": {"Sn1": "2 S at 2.90 Å and 4 Br at 2.95 Å [SnS₂Br₄ octahedron, angles 86 to 94°]", "Sn2": "3 S (1 at 2.66 and 2 at 2.67 Å) and 3 Br at 3.43 Å [SnS₃ trigonal pyramid]", "S": "4 Sn (1 at 2.66, 2 at 2.67 and 1 at 2.90 Å)", "Br": "5 Sn (2 at 2.95 and 3 at 3.43 Å, the nearest two 87° apart)"}, "shortest_distances_of_other_pairs_Å": {"Sn–Sn": 3.55}, "lowest_mixture_of_other_formulas": [{"formula": "SnS", "space_group": "Pnma", "share_of_atoms": 0.571, "formation_energy_eV_per_atom": -0.522, "structure_is_from": "the Materials Project"}, {"formula": "SnBr2", "space_group": "Pnma", "share_of_atoms": 0.429, "formation_energy_eV_per_atom": -0.832, "structure_is_from": "the Materials Project"}], "energy_above_that_mixture_meV_per_atom": 40}, "notes_on_the_results": {"notes": ["Through its 2 S and 4 Br, Sn1 shares edges with 8 Sn, and corners with 6 Sn (Sn–S/Br–Sn 149 to 150°). Through its 3 S and 3 Br, Sn2 shares edges with 9 Sn, and corners with 3 Sn (Sn–S/Br–Sn 149 to 150°).", "The strongest bonds, judged by their lengths, form layers, and the shortest contact between those is Sn–Br at 3.43 Å.", "The formation energy is relative to grey Sn, orthorhombic S₈ and solid Br₂.", "The relaxed crystal is itself among the listed phases, one from Alexandria.", "No moments survive from a start with parallel spins.", "The band gap is indirect, from a point near k = (0.63, 0, 0.12) to the zone-boundary point k = (1, 0, −0.5). The least direct gap lies at a point near k = (0.58, 0, 0.13). Here k is in the reciprocal axes of the conventional cell.", "At its size, the gap in r²SCAN+rVV10 is typically 20 to 40% too narrow, by our tests, and can be under half the real one."]}, "run_times": {"relaxation_and_ground_state": ["The learned potential PET-MAD, first guess at the structure, which DFT may not use (7 atoms): 16 s on 4 vCPUs (AMD EPYC).", "Our DFT code, r²SCAN+rVV10 single point, 2 runs (7 atoms): 3 s (36 k-points) and 7 s (48 k-points, spin-polarised) on 4 vCPUs.", "Our DFT code, r²SCAN+rVV10 relaxation, 2 runs (7 atoms): 18 s (48 k-points, 9 steps) and 25 s (200 k-points, 6 steps) on 4 vCPUs (Intel Xeon 6975P-C).", "Our DFT code, r²SCAN+rVV10 single point with band energies, 4 runs (7 atoms, 48 k-points): from 4 s (bands at 33 k-points) to 10 s (bands at 21 k-points) on 4 vCPUs, summing to 29 s.", "Our DFT code, r²SCAN+rVV10+SOC single point with band energies (7 atoms, 36 k-points, bands at 14 k-points): 9 s on 4 vCPUs (Intel Xeon 6975P-C).", "Together these used 7.1 vCPU-minutes."]}}